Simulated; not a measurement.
{"formula": "CaSO4", "space_group": "Cmcm", "property": "infrared spectrum", "method": {"name": "r²SCAN, from the harmonic vibrations at Γ and the Born charges", "program": "dft", "known_error": "In our tests of r²SCAN on 200 measured infrared and Raman lines of 41 crystals, half of the frequencies were within 1.6% and nine in ten within 7%, soft ones worst, but no intensity was compared with a measurement."}, "notes": ["By symmetry, the optical modes are 6Ag + 5B1g + 2B2g + 5B3g, seen in Raman spectra alone; 4B1u + 5B2u + 4B3u, seen in infrared spectra alone; and 2Au, seen in neither.", "The lines are at their harmonic, transverse frequencies. Stability away from Γ wasn't calculated. Only some are described one by one, mostly the strongest. Intensities are areas, averaged over directions and for a mole of the formula as it's written. A relative one has the largest as 100, and is null where symmetry forbids the line. Brackets give the direction of the field that is absorbed. Only the main shares of the kinetic energy are given. A line with no motion named may still stretch bonds.", "The remaining notes are on the crystal's structure and ground state.", "The gap in r²SCAN is typically 20 to 30% too narrow, by our tests."], "caution": "Some of these results are doubtful; see the notes after them.", "structure": {"cell": {"a": 7.005, "b": 6.204, "c": 7.012}, "sites": [["Ca", "4c", 0, 0.1494, 0.25], ["S", "4c", 0, 0.6531, 0.25], ["O", "8f", 0, 0.2037, 0.5812], ["O", "8g", 0.1702, 0.5121, 0.25]], "relaxed_in": "r²SCAN", "starting_structure": "a measured one from the Crystallography Open Database"}, "values": {"infrared_active_lines": 13, "strongest_line_cm-1": 1089, "its_intensity_km_per_mol": 934, "total_intensity_km_per_mol": 3594, "highest_polar_longitudinal_frequency_cm-1": 1240, "lines": [{"frequency_cm-1": 61, "symmetry": "B1g", "relative_intensity": null, "raman_active": true, "kinetic_energy": "O 49%, Ca 26%, S 25%", "motion": "shifts SO₄ groups"}, {"frequency_cm-1": 167, "symmetry": "B3u (∥ a)", "relative_intensity": 9, "raman_active": false, "kinetic_energy": "O 58%, Ca 38%"}, {"frequency_cm-1": 228, "symmetry": "B3u (∥ a)", "relative_intensity": 14, "raman_active": false, "kinetic_energy": "O 63%, Ca 32%"}, {"frequency_cm-1": 238, "symmetry": "B2u (∥ b)", "relative_intensity": 36, "raman_active": false, "kinetic_energy": "Ca 70%, O 24%"}, {"frequency_cm-1": 268, "symmetry": "B1u (∥ c)", "relative_intensity": 18, "raman_active": false, "kinetic_energy": "O 48%, Ca 45%"}, {"frequency_cm-1": 661, "symmetry": "B2u (∥ b)", "relative_intensity": 15, "raman_active": false, "kinetic_energy": "O 73%, S 26%", "motion": "bends SO₄ groups"}, {"frequency_cm-1": 1089, "symmetry": "B1u (∥ c)", "relative_intensity": 100, "raman_active": false, "kinetic_energy": "O 58%, S 42%", "motion": "stretches S–O antisymmetrically"}, {"frequency_cm-1": 1121, "symmetry": "B3u (∥ a)", "relative_intensity": 81, "raman_active": false, "kinetic_energy": "O 56%, S 44%", "motion": "stretches S–O antisymmetrically"}, {"frequency_cm-1": 1148, "symmetry": "B2u (∥ b)", "relative_intensity": 88, "raman_active": false, "kinetic_energy": "O 56%, S 44%", "motion": "stretches S–O antisymmetrically"}, {"frequency_cm-1": 1152, "symmetry": "B3g", "relative_intensity": null, "raman_active": true, "kinetic_energy": "O 56%, S 43%", "motion": "stretches S–O antisymmetrically"}], "all_absorbing_lines_cm-1": [167, 191, 228, 238, 268, 501, 581, 596, 661, 1006, 1089, 1121, 1148], "their_relative_intensities": [9, 6, 14, 36, 18, 0, 6, 9, 15, 0, 100, 81, 88]}, "ground_state": {"method": "r²SCAN", "program": "dft", "energy_above_hull_meV_per_atom": 0, "magnetic_order": "none"}, "notes_on_the_results": {"notes": ["The second strongest line, at 1148 cm⁻¹, is 88% as strong as the strongest, so a small error could make them change places.", "The Born charges, as means over directions and each element's atoms, are 2.53 for Ca, 3.55 for S and −1.52 for O."]}, "run_times": {"this_property": ["r²SCAN DFPT Γ-point phonons, permittivity and Born charges with their ground state (12 atoms, 72 k-points): 75 s on 16 vCPUs (AMD EPYC)."]}}